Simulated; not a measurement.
{"formula": "Zn8TeSe7", "space_group": "F-43m", "property": "point defect", "of": {"defect": "Te on Zn's site", "site": ["Zn", "16e", 0.6247, 0.6247, 0.6247]}, "method": {"name": "DD-RSH-CAM supercell at one k-point, with the atoms relaxed from where r²SCAN left them after a search in PBEsol, and corrected for its size, with r²SCAN's changes of energy in a larger supercell of 128 atoms", "program": "VASP 6.6.1, with our DFT code for the band gap and the permittivities, and pydefect 0.10.1 for the correction", "known_error": "This sort of defect wasn't checked systematically, but donors' levels deeper than 0.1 eV were 0.4 eV from measured ones on average, and anion vacancies' 0.2 eV; those tests had no larger supercell and no relaxation in the hybrid."}, "notes": ["An element's sites are numbered in the order in which the structure lists them.", "The remaining notes are on the crystal's structure and ground state.", "The gap in r²SCAN is typically 20 to 30% too narrow, by our tests.", "With spin–orbit coupling a gap in r²SCAN is usually too narrow, so it needn't be nearer the real one than the gap without."], "caution": "Some of these results are doubtful; see the notes after them.", "values": {"stable_charges": null, "transition_levels": null}, "structure": {"cell": {"a": 11.449}, "sites": [["Zn", "16e", 0.1299, 0.1299, 0.1299], ["Zn", "16e", 0.6247, 0.6247, 0.6247], ["Te", "4a", 0, 0, 0], ["Se", "4b", 0.5, 0.5, 0.5], ["Se", "24g", 0.5005, 0.25, 0.25]], "relaxed_in": "r²SCAN", "starting_structure": "an ordered model of a disordered alloy, made by putting other elements into a structure from the Materials Project or the Crystallography Open Database and relaxing it with the learned potential PET-OMat"}, "ground_state": {"method": "r²SCAN", "program": "our DFT code", "energy_above_hull_meV_per_atom": 13, "magnetic_order": "none"}, "notes_on_the_results": {"notes": ["Charges from +4 to −2 were calculated, in a supercell of 64 atoms whose images lie 11.4 Å apart. There, at one mean-value k-point, away from Γ, VASP relaxed 52 defect structures with PBEsol, and then, with r²SCAN, the best at each charge that the defect held. A relaxation stops, often at its first step in the second functional, once it is predicted to gain under 4 meV more in the first or 8 meV in the second, and that gain is counted. One that runs out of steps may have up to 50 meV left. The size correction (after Kumagai and Oba) uses a static permittivity of 9.7. Each of two sites of Zn had its own search through the charges. The numbers here are for the site Zn2, on which the defect costs least in r²SCAN, to within 0.05 eV, at a charge of 0.", "VASP then relaxed the perfect cell and five of the defect's structures in DD-RSH-CAM, on the same lattice. The perfect cell's atoms moved by up to 0.05 Å, which gained 0.17 eV, and the defect's structures were given the same moves beforehand. The valence-band top is the perfect cell's highest level, moved by r²SCAN's step from its k-point to the true top. The gap of 2.52 eV is DD-RSH-CAM's by our DFT code on r²SCAN's structure, less the 0.18 eV by which relaxing narrowed it at the cell's k-point. These values leave out spin–orbit coupling, which narrows the ground state's gap by 0.16 eV. DD-RSH-CAM's share of exact exchange falls from 100% at short range to 15% at long range, which is the inverse of the crystal's electronic permittivity, and is half way between at 0.4 Å.", "With r²SCAN, VASP also relaxed the states that are stable or nearly so in a larger supercell, of 128 atoms whose images lie 16.2 Å apart, and corrected them likewise. That changed their energies by +0.03 eV at +2, +0.07 eV at +1, −0.01 eV at 0, +0.15 eV at −1 and +0.38 eV at −2. DD-RSH-CAM wasn't run in that cell, and its energies at those charges are given the same changes. A still larger cell might move a level by up to as much again, either way.", "Its levels in DD-RSH-CAM aren't settled, since the perfect crystal itself gains 0.45 eV in that hybrid, on r²SCAN's lattice, by the distortion that the defect sets off.", "Counting from the valence-band top, the study from r²SCAN's energies, in HSE06's gap of 2.1 eV, has (+2/+1) at 0.21 eV; (+1/0) at 0.65 eV; (0/−1) at 1.79 eV; (−1/−2) at 2.10 eV. That puts (+2/+1) 1.91 eV, (+1/0) 1.47 eV, (0/−1) 0.33 eV and (−1/−2) 0.03 eV below HSE06's conduction-band bottom.", "These further numbers aren't settled. By DD-RSH-CAM's own states, at +2, +1, 0, −1 and −2, (+2/+1) lies 0.42 eV above the valence-band top, (+1/0) lies 0.83 eV above the valence-band top, (0/−1) lies 0.55 eV below the conduction-band bottom and (−1/−2) lies 0.30 eV below the conduction-band bottom."]}, "run_times": {"this_property": ["Our DFT code, r²SCAN DFPT permittivity and Born charges with their ground state (16 atoms, 4×4×4 k-mesh, 4×4×4 k-mesh for the density and further k-points of its own for the field's response): 33 s on 16 vCPUs (AMD EPYC).", "Our DFT code, RPA@r²SCAN dielectric matrix at one q-point with its ground state (16 atoms, 1 k-point, 1,565 empty bands, 150 eV screening cutoff): 30 s on 16 vCPUs (AMD EPYC).", "Our DFT code, DD-RSH-CAM single point (16 atoms, 3×3×3 k-mesh): 50 s on 16 vCPUs (AMD EPYC).", "Our DFT code, DD-RSH-CAM's screened stand-in single point with band energies (16 atoms, 3×3×3 k-mesh, bands at 1 k-point): 68 s on 16 vCPUs (AMD EPYC).", "Our DFT code, r²SCAN single point (16 atoms, 3×3×3 k-mesh): 9 s on 4 vCPUs (Intel Xeon 6975P-C).", "Our DFT code, HSE06 single point with band energies (16 atoms, 3×3×3 k-mesh, bands at 1 k-point): 46 s on 16 vCPUs (AMD EPYC).", "Our DFT code, r²SCAN single point with band energies (16 atoms, 4×4×4 k-mesh, bands at 4 k-points): 11 s on 4 vCPUs (AMD EPYC).", "Our DFT code, r²SCAN DFPT Γ-point phonons, permittivity and Born charges with their ground state (16 atoms, 4×4×4 k-mesh, 4×4×4 k-mesh for the density and further k-points of its own for the field's response): 81 s on 16 vCPUs (AMD EPYC).", "pydefect, finite-size charge corrections, 56 runs: 1 to 3 s each on 4 vCPUs, summing to 2.1 min.", "Its runs, timed or not, include those on the perfect crystal, and the semilocal search for the defect's structures."]}}